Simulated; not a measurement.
{"material": "amorphous Ga₀.₆Al₀.₄O₁.₅ on GaN", "family": "amorphous insulators on GaN and silicon carbide", "design": {"channel": "GaN", "host": "Ga", "guest": "Al", "share": 0.4, "nitrogen": 0}, "what": "one periodic stack of amorphous Ga₀.₆Al₀.₄O₁.₅ and GaN(0001), with two interfaces", "formula": "Al21Ga151H18N120O87", "method": "Quenched from the melt with the learned potential PET-MAD, and partly relaxed in r²SCAN with the channel's inner planes held. The barriers use this stack's line-up, HSE06 edges for the channel, and dielectric-dependent PBE0 edges for the vibrating glass. The channel is two mirrored halves, whose backs are capped with hydrogen and face each other across a gap.", "check_against_measurements": {"summary": "Barriers for holes were compared with 18 photoemission values from three groups, mostly of simple oxides on GaN. A change of insulator within one group's values was 0.63 eV off, against 1.03 eV for predicting no change, but among the metal oxides alone it was hardly better than predicting no change. Barriers for electrons failed the same check (1.6 eV off, no better than no change), and oxynitrides, the interface's own dipole and the other properties are unchecked.", "properties": {"barrier for holes": {"bar": "missed, with an error in a change of 0.63 eV, where 0.5 was allowed and predicting no change gives 1.03", "least_change_taken_as_resolved": "0.65 eV"}}, "failed": {"barrier for electrons": "an error in a change of 1.63 eV, against a bar of 0.50 and 1.60 for predicting no change"}}, "known_limit": "Against 12 measured cases on GaN and SiC, ten of this method's conduction edges were within about 0.8 eV, as often high as low. MgO's was about 3 eV too low, and that of an oxide of Al and Ti 1.5 eV too high. So a change in the barrier for electrons between insulators was no better than predicting none.", "caveats": ["By our own rule, a cell is partly crystallised if its cations' strongest Bragg peak is over half a perfect crystal's. Glassy ones have 0.15 to 0.4 of it, and some lie between.", "The hybrid's gaps of these glasses can miss those of real films by about 2 eV either way. Silica's is 9.9 eV against a measured 8.9 (Afanas'ev and Stesmans, 2000), and MgO's barriers on GaN are 2.3 eV for holes and 0.1 for electrons, against a measured 1.2 and 2.8 (Supardan and colleagues, 2019)."], "against_photoemission": "This very pair wasn't compared. In the check's Ga₂O₃ on GaN, the insulator's conduction edge over the channel's valence edge is 0.38 eV below one group's measured value, and the barrier for holes is within 0.1 eV of one group's measured value. This design may miss by another amount.", "quench_ps": 14.1, "partly_crystallised": false, "strongest_bragg_peak_of_the_cations": 0.316, "barriers_ev": {"electrons": 0.599, "holes": 1.63}, "r2scan_gap_at_one_k_point_ev": 2.42, "largest_force_left_ev_angstrom": 0.079, "structure_from_learned_potential": {"lattice_angstrom": [[9.567, 5.524, 0.0], [-9.567, 5.524, 0.0], [0.0, 0.0, 45.646]], "sites_fractional": [["Ga", 0.9993, 0.4983, 0.614], ["Ga", 0.1668, 0.8303, 0.6131], ["Ga", 0.0013, 0.9976, 0.6143], ["Ga", 0.1598, 0.3301, 0.6154], ["Ga", 0.3332, 0.6648, 0.6156], ["Ga", 0.3298, 0.1688, 0.6149], ["Ga", 0.5034, 0.5004, 0.6156], ["Ga", 0.6677, 0.8332, 0.6146], ["Ga", 0.4935, 0.9968, 0.6131], ["Ga", 0.6607, 0.3263, 0.616], ["Ga", 0.8321, 0.6656, 0.6147], ["Ga", 0.8259, 0.1655, 0.6127], ["N", 0.167, 0.6638, 0.6], ["N", 0.3286, 0.002, 0.6003], ["N", 0.1643, 0.1665, 0.6005], ["N", 0.3323, 0.4959, 0.6024], ["N", 0.4995, 0.8314, 0.6007], ["N", 0.498, 0.3323, 0.6009], ["N", 0.6658, 0.6662, 0.6004], ["N", 0.8345, 0.0002, 0.6011], ["N", 0.659, 0.1632, 0.5992], ["N", 0.8287, 0.4952, 0.602], ["N", 0.9993, 0.8306, 0.6001], ["N", 0.9962, 0.331, 0.5998], ["Ga", 0.167, 0.6661, 0.5576], ["Ga", 0.3327, 0.0008, 0.5576], ["Ga", 0.1666, 0.1669, 0.5579], ["Ga", 0.3334, 0.4993, 0.5587], ["Ga", 0.4999, 0.8328, 0.558], ["Ga", 0.5, 0.3333, 0.5582], ["Ga", 0.6664, 0.6664, 0.5579], ["Ga", 0.8336, 0.9999, 0.558], ["Ga", 0.6655, 0.1667, 0.5572], ["Ga", 0.8324, 0.4989, 0.5585], ["Ga", 0.9999, 0.8329, 0.5576], ["Ga", 1.0, 0.3332, 0.5575], ["N", 0.0, 0.5, 0.5438], ["N", 0.1667, 0.8333, 0.5438], ["N", 0.0, 0.0, 0.5438], ["N", 0.1667, 0.3333, 0.5438], ["N", 0.3333, 0.6667, 0.5438], ["N", 0.3333, 0.1667, 0.5438], ["N", 0.5, 0.5, 0.5438], ["N", 0.6667, 0.8333, 0.5438], ["N", 0.5, 0.0, 0.5438], ["N", 0.6667, 0.3333, 0.5438], ["N", 0.8333, 0.6667, 0.5438], ["N", 0.8333, 0.1667, 0.5438], ["Ga", 0.0, 0.5, 0.5009], ["Ga", 0.1667, 0.8333, 0.5009], ["Ga", 0.0, 0.0, 0.5009], ["Ga", 0.1667, 0.3333, 0.5009], ["Ga", 0.3333, 0.6667, 0.5009], ["Ga", 0.3333, 0.1667, 0.5009], ["Ga", 0.5, 0.5, 0.5009], ["Ga", 0.6667, 0.8333, 0.5009], ["Ga", 0.5, 0.0, 0.5009], ["Ga", 0.6667, 0.3333, 0.5009], ["Ga", 0.8333, 0.6667, 0.5009], ["Ga", 0.8333, 0.1667, 0.5009], ["N", 0.1667, 0.6667, 0.4869], ["N", 0.3333, 1.0, 0.4869], ["N", 0.1667, 0.1667, 0.4869], ["N", 0.3333, 0.5, 0.4869], ["N", 0.5, 0.8333, 0.4869], ["N", 0.5, 0.3333, 0.4869], ["N", 0.6667, 0.6667, 0.4869], ["N", 0.8333, 1.0, 0.4869], ["N", 0.6667, 0.1667, 0.4869], ["N", 0.8333, 0.5, 0.4869], ["N", 0.0, 0.8333, 0.4869], ["N", 1.0, 0.3333, 0.4869], ["Ga", 0.1667, 0.6667, 0.444], ["Ga", 0.3333, 1.0, 0.444], ["Ga", 0.1667, 0.1667, 0.444], ["Ga", 0.3333, 0.5, 0.444], ["Ga", 0.5, 0.8333, 0.444], ["Ga", 0.5, 0.3333, 0.444], ["Ga", 0.6667, 0.6667, 0.444], ["Ga", 0.8333, 1.0, 0.444], ["Ga", 0.6667, 0.1667, 0.444], ["Ga", 0.8333, 0.5, 0.444], ["Ga", 0.0, 0.8333, 0.444], ["Ga", 1.0, 0.3333, 0.444], ["N", 0.0, 0.5, 0.43], ["N", 0.1667, 0.8333, 0.43], ["N", 0.0, 0.0, 0.43], ["N", 0.1667, 0.3333, 0.43], ["N", 0.3333, 0.6667, 0.43], ["N", 0.3333, 0.1667, 0.43], ["N", 0.5, 0.5, 0.43], ["N", 0.6667, 0.8333, 0.43], ["N", 0.5, 0.0, 0.43], ["N", 0.6667, 0.3333, 0.43], ["N", 0.8333, 0.6667, 0.43], ["N", 0.8333, 0.1667, 0.43], ["Ga", 0.0, 0.5, 0.3871], ["Ga", 0.1667, 0.8333, 0.3871], ["Ga", 0.0, 0.0, 0.3871], ["Ga", 0.1667, 0.3333, 0.3871], ["Ga", 0.3333, 0.6667, 0.3871], ["Ga", 0.3333, 0.1667, 0.3871], ["Ga", 0.5, 0.5, 0.3871], ["Ga", 0.6667, 0.8333, 0.3871], ["Ga", 0.5, 0.0, 0.3871], ["Ga", 0.6667, 0.3333, 0.3871], ["Ga", 0.8333, 0.6667, 0.3871], ["Ga", 0.8333, 0.1667, 0.3871], ["N", 0.1667, 0.6667, 0.3731], ["N", 0.3333, 1.0, 0.3731], ["N", 0.1667, 0.1667, 0.3731], ["N", 0.3333, 0.5, 0.3731], ["N", 0.5, 0.8333, 0.3731], ["N", 0.5, 0.3333, 0.3731], ["N", 0.6667, 0.6667, 0.3731], ["N", 0.8333, 1.0, 0.3731], ["N", 0.6667, 0.1667, 0.3731], ["N", 0.8333, 0.5, 0.3731], ["N", 0.0, 0.8333, 0.3731], ["N", 1.0, 0.3333, 0.3731], ["H", 0.3333, 1.0, 0.3507], ["H", 0.1667, 0.1667, 0.3507], ["H", 0.3333, 0.5, 0.3507], ["H", 0.5, 0.8333, 0.3507], ["H", 0.6667, 0.6667, 0.3507], ["H", 0.6667, 0.1667, 0.3507], ["H", 0.8333, 0.5, 0.3507], ["H", 0.0, 0.8333, 0.3507], ["H", 1.0, 0.3333, 0.3507], ["Ga", 0.0117, 0.5017, 0.9997], ["Ga", 0.1724, 0.8339, 0.9993], ["Ga", 0.9948, 0.0059, 0.9962], ["Ga", 0.1744, 0.3356, 0.997], ["Ga", 0.3427, 0.6736, 0.0013], ["Ga", 0.3322, 0.1639, 0.0006], ["Ga", 0.5057, 0.5025, 0.9994], ["Ga", 0.6908, 0.8392, 0.0006], ["Ga", 0.5027, 0.9992, 0.0033], ["Ga", 0.6708, 0.3399, 0.0034], ["Ga", 0.8481, 0.6775, 0.9972], ["Ga", 0.8331, 0.1734, 0.9995], ["N", 0.174, 0.6693, 0.015], ["N", 0.3352, 0.9982, 0.015], ["N", 0.1642, 0.1677, 0.0134], ["N", 0.3395, 0.5033, 0.0131], ["N", 0.5156, 0.8363, 0.0138], ["N", 0.5001, 0.335, 0.0145], ["N", 0.676, 0.667, 0.0133], ["N", 0.8376, 0.0128, 0.0146], ["N", 0.6683, 0.1707, 0.0149], ["N", 0.8437, 0.5054, 0.0139], ["N", 0.0096, 0.8415, 0.0125], ["N", 0.006, 0.3331, 0.0126], ["Ga", 0.1672, 0.6672, 0.0571], ["Ga", 0.3323, 0.9994, 0.0572], ["Ga", 0.1651, 0.1665, 0.056], ["Ga", 0.3337, 0.4996, 0.0563], ["Ga", 0.5023, 0.8332, 0.057], ["Ga", 0.4991, 0.3333, 0.0571], ["Ga", 0.6681, 0.6663, 0.0565], ["Ga", 0.8347, 0.0021, 0.057], ["Ga", 0.6676, 0.1672, 0.0576], ["Ga", 0.8358, 0.502, 0.0566], ["Ga", 0.0014, 0.8348, 0.0557], ["Ga", 0.0014, 0.3333, 0.0561], ["N", 0.0, 0.5, 0.0709], ["N", 0.1667, 0.8333, 0.0709], ["N", 0.0, 0.0, 0.0709], ["N", 0.1667, 0.3333, 0.0709], ["N", 0.3333, 0.6667, 0.0709], ["N", 0.3333, 0.1667, 0.0709], ["N", 0.5, 0.5, 0.0709], ["N", 0.6667, 0.8333, 0.0709], ["N", 0.5, 0.0, 0.0709], ["N", 0.6667, 0.3333, 0.0709], ["N", 0.8333, 0.6667, 0.0709], ["N", 0.8333, 0.1667, 0.0709], ["Ga", 0.0, 0.5, 0.1138], ["Ga", 0.1667, 0.8333, 0.1138], ["Ga", 0.0, 0.0, 0.1138], ["Ga", 0.1667, 0.3333, 0.1138], ["Ga", 0.3333, 0.6667, 0.1138], ["Ga", 0.3333, 0.1667, 0.1138], ["Ga", 0.5, 0.5, 0.1138], ["Ga", 0.6667, 0.8333, 0.1138], ["Ga", 0.5, 0.0, 0.1138], ["Ga", 0.6667, 0.3333, 0.1138], ["Ga", 0.8333, 0.6667, 0.1138], ["Ga", 0.8333, 0.1667, 0.1138], ["N", 0.1667, 0.6667, 0.1278], ["N", 0.3333, 1.0, 0.1278], ["N", 0.1667, 0.1667, 0.1278], ["N", 0.3333, 0.5, 0.1278], ["N", 0.5, 0.8333, 0.1278], ["N", 0.5, 0.3333, 0.1278], ["N", 0.6667, 0.6667, 0.1278], ["N", 0.8333, 1.0, 0.1278], ["N", 0.6667, 0.1667, 0.1278], ["N", 0.8333, 0.5, 0.1278], ["N", 0.0, 0.8333, 0.1278], ["N", 1.0, 0.3333, 0.1278], ["Ga", 0.1667, 0.6667, 0.1707], ["Ga", 0.3333, 1.0, 0.1707], ["Ga", 0.1667, 0.1667, 0.1707], ["Ga", 0.3333, 0.5, 0.1707], ["Ga", 0.5, 0.8333, 0.1707], ["Ga", 0.5, 0.3333, 0.1707], ["Ga", 0.6667, 0.6667, 0.1707], ["Ga", 0.8333, 1.0, 0.1707], ["Ga", 0.6667, 0.1667, 0.1707], ["Ga", 0.8333, 0.5, 0.1707], ["Ga", 0.0, 0.8333, 0.1707], ["Ga", 1.0, 0.3333, 0.1707], ["N", 0.0, 0.5, 0.1847], ["N", 0.1667, 0.8333, 0.1847], ["N", 0.0, 0.0, 0.1847], ["N", 0.1667, 0.3333, 0.1847], ["N", 0.3333, 0.6667, 0.1847], ["N", 0.3333, 0.1667, 0.1847], ["N", 0.5, 0.5, 0.1847], ["N", 0.6667, 0.8333, 0.1847], ["N", 0.5, 0.0, 0.1847], ["N", 0.6667, 0.3333, 0.1847], ["N", 0.8333, 0.6667, 0.1847], ["N", 0.8333, 0.1667, 0.1847], ["Ga", 0.0, 0.5, 0.2276], ["Ga", 0.1667, 0.8333, 0.2276], ["Ga", 0.0, 0.0, 0.2276], ["Ga", 0.1667, 0.3333, 0.2276], ["Ga", 0.3333, 0.6667, 0.2276], ["Ga", 0.3333, 0.1667, 0.2276], ["Ga", 0.5, 0.5, 0.2276], ["Ga", 0.6667, 0.8333, 0.2276], ["Ga", 0.5, 0.0, 0.2276], ["Ga", 0.6667, 0.3333, 0.2276], ["Ga", 0.8333, 0.6667, 0.2276], ["Ga", 0.8333, 0.1667, 0.2276], ["N", 0.1667, 0.6667, 0.2416], ["N", 0.3333, 1.0, 0.2416], ["N", 0.1667, 0.1667, 0.2416], ["N", 0.3333, 0.5, 0.2416], ["N", 0.5, 0.8333, 0.2416], ["N", 0.5, 0.3333, 0.2416], ["N", 0.6667, 0.6667, 0.2416], ["N", 0.8333, 1.0, 0.2416], ["N", 0.6667, 0.1667, 0.2416], ["N", 0.8333, 0.5, 0.2416], ["N", 0.0, 0.8333, 0.2416], ["N", 1.0, 0.3333, 0.2416], ["H", 0.3333, 1.0, 0.264], ["H", 0.1667, 0.1667, 0.264], ["H", 0.3333, 0.5, 0.264], ["H", 0.5, 0.8333, 0.264], ["H", 0.6667, 0.6667, 0.264], ["H", 0.6667, 0.1667, 0.264], ["H", 0.8333, 0.5, 0.264], ["H", 0.0, 0.8333, 0.264], ["H", 1.0, 0.3333, 0.264], ["O", 0.4928, 0.8603, 0.912], ["O", 0.6609, 0.083, 0.7531], ["O", 0.894, 0.8598, 0.8267], ["O", 0.6865, 0.7511, 0.7559], ["Al", 0.908, 0.169, 0.9334], ["O", 0.4522, 0.0909, 0.8184], ["Ga", 0.796, 0.976, 0.6842], ["O", 0.6112, 0.4511, 0.9115], ["O", 0.8863, 0.3724, 0.8605], ["O", 0.1733, 0.8215, 0.6537], ["O", 0.2277, 0.1899, 0.7657], ["O", 0.0123, 0.6755, 0.6988], ["Al", 0.4973, 0.2718, 0.8984], ["Al", 0.8117, 0.6771, 0.8179], ["O", 0.5614, 0.1659, 0.9135], ["Ga", 0.3415, 0.9027, 0.8266], ["O", 0.6161, 0.2867, 0.6562], ["Al", 0.4721, 0.0003, 0.8908], ["O", 0.0473, 0.5194, 0.8044], ["O", 0.3327, 0.6674, 0.6558], ["O", 0.244, 0.3789, 0.9564], ["O", 0.6604, 0.3313, 0.9621], ["O", 0.1762, 0.7972, 0.959], ["Ga", 0.0779, 0.9449, 0.8387], ["Ga", 0.1417, 0.4547, 0.7412], ["O", 0.5314, 0.2461, 0.756], ["O", 0.3515, 0.2907, 0.9137], ["Al", 0.4616, 0.4687, 0.9241], ["O", 0.6884, 0.9086, 0.8056], ["O", 0.9243, 0.158, 0.6971], ["Al", 0.8891, 0.4428, 0.782], ["Ga", 0.0335, 0.6337, 0.9411], ["O", 0.384, 0.8657, 0.8624], ["O", 0.2537, 0.3931, 0.8069], ["Ga", 0.4842, 0.6251, 0.7394], ["Al", 0.624, 0.1658, 0.9484], ["O", 0.634, 0.9799, 0.693], ["O", 0.4762, 0.3484, 0.7097], ["O", 0.3011, 0.4595, 0.7254], ["O", 0.8472, 0.8658, 0.9696], ["O", 0.028, 0.9946, 0.655], ["O", 0.1586, 0.8666, 0.8171], ["O", 0.9062, 0.1033, 0.8485], ["O", 0.0031, 0.097, 0.7929], ["O", 0.7863, 0.1726, 0.9581], ["Al", 0.6346, 0.1417, 0.6751], ["Ga", 0.0395, 0.0682, 0.7504], ["O", 0.48, 0.0996, 0.6994], ["O", 0.7907, 0.2948, 0.7014], ["Ga", 0.4825, 0.7934, 0.6822], ["O", 0.0741, 0.8646, 0.8743], ["O", 0.2968, 0.7586, 0.802], ["O", 0.809, 0.9997, 0.9152], ["O", 0.7953, 0.1792, 0.6518], ["Al", 0.1793, 0.2162, 0.8016], ["Ga", 0.8469, 0.1933, 0.8713], ["Al", 0.6932, 0.4927, 0.9458], ["O", 0.6744, 0.8266, 0.6551], ["O", 0.0182, 0.4915, 0.654], ["O", 0.959, 0.3395, 0.7573], ["O", 0.4583, 0.3315, 0.8112], ["Ga", 0.1616, 0.6449, 0.6777], ["Ga", 0.364, 0.6866, 0.8812], ["O", 0.1844, 0.9482, 0.6987], ["O", 0.1141, 0.2932, 0.6551], ["Ga", 0.3953, 0.1981, 0.8417], ["Ga", 0.8967, 0.4931, 0.7128], ["Al", 0.3606, 0.849, 0.9425], ["Al", 0.2335, 0.5525, 0.8111], ["Al", 0.2048, 0.196, 0.9407], ["O", 0.3116, 0.9243, 0.9141], ["O", 0.5772, 0.7734, 0.8654], ["O", 0.8145, 0.7554, 0.9084], ["Al", 0.5871, 0.7498, 0.8273], ["O", 0.8549, 0.0308, 0.7452], ["O", 0.4756, 0.9965, 0.653], ["O", 0.3576, 0.6995, 0.9609], ["O", 0.0236, 0.1434, 0.9563], ["O", 0.2094, 0.5624, 0.8551], ["Al", 0.3316, 0.949, 0.6799], ["O", 0.196, 0.6166, 0.91], ["O", 0.5523, 0.5188, 0.9592], ["O", 0.3556, 0.1039, 0.8779], ["O", 0.957, 0.5824, 0.9035], ["O", 0.4938, 0.0019, 0.9627], ["O", 0.1012, 0.0287, 0.9196], ["Al", 0.8658, 0.0052, 0.8175], ["Al", 0.3165, 0.7607, 0.7626], ["Ga", 0.672, 0.9142, 0.7627], ["O", 0.5469, 0.4977, 0.6557], ["O", 0.2986, 0.1443, 0.9625], ["O", 0.3212, 0.7965, 0.6987], ["Ga", 0.6213, 0.433, 0.7391], ["O", 0.7396, 0.3478, 0.8072], ["O", 0.0547, 0.4969, 0.9599], ["Ga", 0.2474, 0.5352, 0.9394], ["O", 0.424, 0.6294, 0.8145], ["O", 0.5721, 0.3142, 0.8617], ["O", 0.8429, 0.69, 0.6546], ["O", 0.8617, 0.6173, 0.9583], ["Ga", 0.3191, 0.3053, 0.7334], ["O", 0.069, 0.4787, 0.706], ["O", 0.4832, 0.79, 0.7513], ["O", 0.8533, 0.8494, 0.697], ["O", 0.8026, 0.4539, 0.7488], ["O", 0.3946, 0.5674, 0.9097], ["O", 0.5449, 0.683, 0.7007], ["O", 0.2038, 0.1322, 0.833], ["Ga", 0.835, 0.1877, 0.7324], ["Ga", 0.9068, 0.9121, 0.9304], ["Ga", 0.8272, 0.7649, 0.7339], ["O", 0.6591, 0.0592, 0.8768], ["Ga", 0.053, 0.4907, 0.8828], ["O", 0.1553, 0.1694, 0.7144], ["Al", 0.6536, 0.9076, 0.8927], ["O", 0.4967, 0.481, 0.7617], ["O", 0.3253, 0.2027, 0.6565], ["O", 0.7332, 0.588, 0.7135], ["Ga", 0.503, 0.0798, 0.7383], ["Ga", 0.1472, 0.1623, 0.6745], ["O", 0.2556, 0.575, 0.7687], ["O", 0.8311, 0.5997, 0.8507], ["Ga", 0.9047, 0.698, 0.8851], ["O", 0.3395, 0.9368, 0.753], ["Al", 0.4549, 0.4892, 0.8016], ["Al", 0.4929, 0.3286, 0.6718], ["Ga", 0.0866, 0.703, 0.7955], ["Ga", 0.9627, 0.3148, 0.6735], ["Ga", 0.0105, 0.8247, 0.6751], ["Al", 0.2047, 0.9796, 0.8993], ["O", 0.0083, 0.883, 0.7487], ["O", 0.9695, 0.2899, 0.9039], ["O", 0.6362, 0.6226, 0.8161], ["O", 0.8943, 0.6288, 0.7921], ["Ga", 0.5556, 0.2473, 0.7948], ["Ga", 0.682, 0.6647, 0.6774], ["Ga", 0.1573, 0.8611, 0.7343], ["Ga", 0.7507, 0.4062, 0.8471], ["O", 0.1274, 0.7053, 0.7551]]}, "structure_after_r2scan": {"lattice_angstrom": [[9.567, 5.524, 0.0], [-9.567, 5.524, 0.0], [0.0, 0.0, 45.646]], "sites_fractional": [["Ga", 0.9979, 0.4979, 0.6138], ["Ga", 0.165, 0.8299, 0.6132], ["Ga", 0.9995, 0.9971, 0.6144], ["Ga", 0.1581, 0.3294, 0.6154], ["Ga", 0.3311, 0.6644, 0.6155], ["Ga", 0.3282, 0.1686, 0.6149], ["Ga", 0.5017, 0.5001, 0.6157], ["Ga", 0.6655, 0.8328, 0.6146], ["Ga", 0.4917, 0.9962, 0.6134], ["Ga", 0.659, 0.3258, 0.6161], ["Ga", 0.83, 0.6654, 0.6148], ["Ga", 0.8244, 0.1652, 0.6129], ["N", 0.1654, 0.6638, 0.5999], ["N", 0.3272, 0.0016, 0.6004], ["N", 0.1628, 0.1661, 0.6005], ["N", 0.3307, 0.4956, 0.6025], ["N", 0.4977, 0.8312, 0.6007], ["N", 0.4967, 0.3321, 0.6009], ["N", 0.6641, 0.666, 0.6004], ["N", 0.8329, 0.9999, 0.6013], ["N", 0.6574, 0.1629, 0.5994], ["N", 0.8271, 0.4952, 0.6021], ["N", 0.9977, 0.8303, 0.6002], ["N", 0.9947, 0.3304, 0.5998], ["Ga", 0.1669, 0.6662, 0.5576], ["Ga", 0.3326, 0.0008, 0.5577], ["Ga", 0.1664, 0.1669, 0.5579], ["Ga", 0.3332, 0.4993, 0.5588], ["Ga", 0.4997, 0.8329, 0.558], ["Ga", 0.4998, 0.3333, 0.5582], ["Ga", 0.6662, 0.6664, 0.5579], ["Ga", 0.8334, 1.0, 0.5581], ["Ga", 0.6653, 0.1667, 0.5574], ["Ga", 0.8321, 0.499, 0.5585], ["Ga", 0.9997, 0.8329, 0.5577], ["Ga", 0.9998, 0.3331, 0.5576], ["N", 0.0, 0.5, 0.5438], ["N", 0.1667, 0.8333, 0.5438], ["N", 0.0, 0.0, 0.5438], ["N", 0.1667, 0.3333, 0.5438], ["N", 0.3333, 0.6667, 0.5438], ["N", 0.3333, 0.1667, 0.5438], ["N", 0.5, 0.5, 0.5438], ["N", 0.6667, 0.8333, 0.5438], ["N", 0.5, 0.0, 0.5438], ["N", 0.6667, 0.3333, 0.5438], ["N", 0.8333, 0.6667, 0.5438], ["N", 0.8333, 0.1667, 0.5438], ["Ga", 0.0, 0.5, 0.5009], ["Ga", 0.1667, 0.8333, 0.5009], ["Ga", 0.0, 0.0, 0.5009], ["Ga", 0.1667, 0.3333, 0.5009], ["Ga", 0.3333, 0.6667, 0.5009], ["Ga", 0.3333, 0.1667, 0.5009], ["Ga", 0.5, 0.5, 0.5009], ["Ga", 0.6667, 0.8333, 0.5009], ["Ga", 0.5, 0.0, 0.5009], ["Ga", 0.6667, 0.3333, 0.5009], ["Ga", 0.8333, 0.6667, 0.5009], ["Ga", 0.8333, 0.1667, 0.5009], ["N", 0.1667, 0.6667, 0.4869], ["N", 0.3333, 1.0, 0.4869], ["N", 0.1667, 0.1667, 0.4869], ["N", 0.3333, 0.5, 0.4869], ["N", 0.5, 0.8333, 0.4869], ["N", 0.5, 0.3333, 0.4869], ["N", 0.6667, 0.6667, 0.4869], ["N", 0.8333, 1.0, 0.4869], ["N", 0.6667, 0.1667, 0.4869], ["N", 0.8333, 0.5, 0.4869], ["N", 0.0, 0.8333, 0.4869], ["N", 1.0, 0.3333, 0.4869], ["Ga", 0.1667, 0.6667, 0.444], ["Ga", 0.3333, 1.0, 0.444], ["Ga", 0.1667, 0.1667, 0.444], ["Ga", 0.3333, 0.5, 0.444], ["Ga", 0.5, 0.8333, 0.444], ["Ga", 0.5, 0.3333, 0.444], ["Ga", 0.6667, 0.6667, 0.444], ["Ga", 0.8333, 1.0, 0.444], ["Ga", 0.6667, 0.1667, 0.444], ["Ga", 0.8333, 0.5, 0.444], ["Ga", 0.0, 0.8333, 0.444], ["Ga", 1.0, 0.3333, 0.444], ["N", 0.0, 0.5, 0.43], ["N", 0.1667, 0.8333, 0.43], ["N", 0.0, 0.0, 0.43], ["N", 0.1667, 0.3333, 0.43], ["N", 0.3333, 0.6667, 0.43], ["N", 0.3333, 0.1667, 0.43], ["N", 0.5, 0.5, 0.43], ["N", 0.6667, 0.8333, 0.43], ["N", 0.5, 0.0, 0.43], ["N", 0.6667, 0.3333, 0.43], ["N", 0.8333, 0.6667, 0.43], ["N", 0.8333, 0.1667, 0.43], ["Ga", 0.0, 0.5, 0.3871], ["Ga", 0.1667, 0.8333, 0.3871], ["Ga", 0.0, 0.0, 0.3871], ["Ga", 0.1667, 0.3333, 0.3871], ["Ga", 0.3333, 0.6667, 0.3871], ["Ga", 0.3333, 0.1667, 0.3871], ["Ga", 0.5, 0.5, 0.3871], ["Ga", 0.6667, 0.8333, 0.3871], ["Ga", 0.5, 0.0, 0.3871], ["Ga", 0.6667, 0.3333, 0.3871], ["Ga", 0.8333, 0.6667, 0.3871], ["Ga", 0.8333, 0.1667, 0.3871], ["N", 0.1667, 0.6667, 0.3731], ["N", 0.3333, 1.0, 0.3731], ["N", 0.1667, 0.1667, 0.3731], ["N", 0.3333, 0.5, 0.3731], ["N", 0.5, 0.8333, 0.3731], ["N", 0.5, 0.3333, 0.3731], ["N", 0.6667, 0.6667, 0.3731], ["N", 0.8333, 1.0, 0.3731], ["N", 0.6667, 0.1667, 0.3731], ["N", 0.8333, 0.5, 0.3731], ["N", 0.0, 0.8333, 0.3731], ["N", 1.0, 0.3333, 0.3731], ["H", 0.3333, 1.0, 0.3507], ["H", 0.1667, 0.1667, 0.3507], ["H", 0.3333, 0.5, 0.3507], ["H", 0.5, 0.8333, 0.3507], ["H", 0.6667, 0.6667, 0.3507], ["H", 0.6667, 0.1667, 0.3507], ["H", 0.8333, 0.5, 0.3507], ["H", 0.0, 0.8333, 0.3507], ["H", 1.0, 0.3333, 0.3507], ["Ga", 0.0101, 0.5009, 1.0], ["Ga", 0.1701, 0.8329, 0.9994], ["Ga", 0.9923, 0.0043, 0.9966], ["Ga", 0.1729, 0.3343, 0.9971], ["Ga", 0.3411, 0.6731, 0.0014], ["Ga", 0.33, 0.1629, 0.0007], ["Ga", 0.5043, 0.5024, 0.9998], ["Ga", 0.6892, 0.8384, 0.0003], ["Ga", 0.5012, 0.9984, 0.0032], ["Ga", 0.6693, 0.3392, 0.0033], ["Ga", 0.8457, 0.6749, 0.9976], ["Ga", 0.8317, 0.1724, 0.9995], ["N", 0.1724, 0.6687, 0.0151], ["N", 0.3338, 0.9973, 0.015], ["N", 0.1624, 0.1668, 0.0137], ["N", 0.338, 0.503, 0.0133], ["N", 0.5145, 0.8358, 0.0137], ["N", 0.4987, 0.3341, 0.0145], ["N", 0.6751, 0.6668, 0.0135], ["N", 0.8359, 0.0119, 0.0148], ["N", 0.6669, 0.1701, 0.0149], ["N", 0.8422, 0.5039, 0.014], ["N", 0.0073, 0.8403, 0.0126], ["N", 0.0047, 0.3322, 0.0127], ["Ga", 0.167, 0.6672, 0.0571], ["Ga", 0.3321, 0.9993, 0.0572], ["Ga", 0.1649, 0.1665, 0.0561], ["Ga", 0.3334, 0.4996, 0.0564], ["Ga", 0.5024, 0.8332, 0.0569], ["Ga", 0.4989, 0.3332, 0.0571], ["Ga", 0.6681, 0.6664, 0.0566], ["Ga", 0.8344, 0.0021, 0.0571], ["Ga", 0.6673, 0.1672, 0.0575], ["Ga", 0.8355, 0.5016, 0.0567], ["Ga", 0.0012, 0.8346, 0.0558], ["Ga", 0.0012, 0.333, 0.0561], ["N", 0.0, 0.5, 0.0709], ["N", 0.1667, 0.8333, 0.0709], ["N", 0.0, 0.0, 0.0709], ["N", 0.1667, 0.3333, 0.0709], ["N", 0.3333, 0.6667, 0.0709], ["N", 0.3333, 0.1667, 0.0709], ["N", 0.5, 0.5, 0.0709], ["N", 0.6667, 0.8333, 0.0709], ["N", 0.5, 0.0, 0.0709], ["N", 0.6667, 0.3333, 0.0709], ["N", 0.8333, 0.6667, 0.0709], ["N", 0.8333, 0.1667, 0.0709], ["Ga", 0.0, 0.5, 0.1138], ["Ga", 0.1667, 0.8333, 0.1138], ["Ga", 0.0, 0.0, 0.1138], ["Ga", 0.1667, 0.3333, 0.1138], ["Ga", 0.3333, 0.6667, 0.1138], ["Ga", 0.3333, 0.1667, 0.1138], ["Ga", 0.5, 0.5, 0.1138], ["Ga", 0.6667, 0.8333, 0.1138], ["Ga", 0.5, 0.0, 0.1138], ["Ga", 0.6667, 0.3333, 0.1138], ["Ga", 0.8333, 0.6667, 0.1138], ["Ga", 0.8333, 0.1667, 0.1138], ["N", 0.1667, 0.6667, 0.1278], ["N", 0.3333, 1.0, 0.1278], ["N", 0.1667, 0.1667, 0.1278], ["N", 0.3333, 0.5, 0.1278], ["N", 0.5, 0.8333, 0.1278], ["N", 0.5, 0.3333, 0.1278], ["N", 0.6667, 0.6667, 0.1278], ["N", 0.8333, 1.0, 0.1278], ["N", 0.6667, 0.1667, 0.1278], ["N", 0.8333, 0.5, 0.1278], ["N", 0.0, 0.8333, 0.1278], ["N", 1.0, 0.3333, 0.1278], ["Ga", 0.1667, 0.6667, 0.1707], ["Ga", 0.3333, 1.0, 0.1707], ["Ga", 0.1667, 0.1667, 0.1707], ["Ga", 0.3333, 0.5, 0.1707], ["Ga", 0.5, 0.8333, 0.1707], ["Ga", 0.5, 0.3333, 0.1707], ["Ga", 0.6667, 0.6667, 0.1707], ["Ga", 0.8333, 1.0, 0.1707], ["Ga", 0.6667, 0.1667, 0.1707], ["Ga", 0.8333, 0.5, 0.1707], ["Ga", 0.0, 0.8333, 0.1707], ["Ga", 1.0, 0.3333, 0.1707], ["N", 0.0, 0.5, 0.1847], ["N", 0.1667, 0.8333, 0.1847], ["N", 0.0, 0.0, 0.1847], ["N", 0.1667, 0.3333, 0.1847], ["N", 0.3333, 0.6667, 0.1847], ["N", 0.3333, 0.1667, 0.1847], ["N", 0.5, 0.5, 0.1847], ["N", 0.6667, 0.8333, 0.1847], ["N", 0.5, 0.0, 0.1847], ["N", 0.6667, 0.3333, 0.1847], ["N", 0.8333, 0.6667, 0.1847], ["N", 0.8333, 0.1667, 0.1847], ["Ga", 0.0, 0.5, 0.2276], ["Ga", 0.1667, 0.8333, 0.2276], ["Ga", 0.0, 0.0, 0.2276], ["Ga", 0.1667, 0.3333, 0.2276], ["Ga", 0.3333, 0.6667, 0.2276], ["Ga", 0.3333, 0.1667, 0.2276], ["Ga", 0.5, 0.5, 0.2276], ["Ga", 0.6667, 0.8333, 0.2276], ["Ga", 0.5, 0.0, 0.2276], ["Ga", 0.6667, 0.3333, 0.2276], ["Ga", 0.8333, 0.6667, 0.2276], ["Ga", 0.8333, 0.1667, 0.2276], ["N", 0.1667, 0.6667, 0.2416], ["N", 0.3333, 1.0, 0.2416], ["N", 0.1667, 0.1667, 0.2416], ["N", 0.3333, 0.5, 0.2416], ["N", 0.5, 0.8333, 0.2416], ["N", 0.5, 0.3333, 0.2416], ["N", 0.6667, 0.6667, 0.2416], ["N", 0.8333, 1.0, 0.2416], ["N", 0.6667, 0.1667, 0.2416], ["N", 0.8333, 0.5, 0.2416], ["N", 0.0, 0.8333, 0.2416], ["N", 1.0, 0.3333, 0.2416], ["H", 0.3333, 1.0, 0.264], ["H", 0.1667, 0.1667, 0.264], ["H", 0.3333, 0.5, 0.264], ["H", 0.5, 0.8333, 0.264], ["H", 0.6667, 0.6667, 0.264], ["H", 0.6667, 0.1667, 0.264], ["H", 0.8333, 0.5, 0.264], ["H", 0.0, 0.8333, 0.264], ["H", 1.0, 0.3333, 0.264], ["O", 0.4858, 0.8583, 0.912], ["O", 0.6556, 0.0842, 0.7535], ["O", 0.8877, 0.8585, 0.8269], ["O", 0.681, 0.7524, 0.7557], ["Al", 0.9038, 0.1676, 0.9335], ["O", 0.4471, 0.0912, 0.8186], ["Ga", 0.7933, 0.9782, 0.6845], ["O", 0.602, 0.4487, 0.912], ["O", 0.8802, 0.371, 0.8607], ["O", 0.1696, 0.8216, 0.6537], ["O", 0.2207, 0.1932, 0.766], ["O", 0.005, 0.6718, 0.6979], ["Al", 0.4907, 0.2711, 0.8985], ["Al", 0.8053, 0.6761, 0.818], ["O", 0.5546, 0.165, 0.9137], ["Ga", 0.3357, 0.9029, 0.8268], ["O", 0.6125, 0.2859, 0.6563], ["Al", 0.4649, 0.9999, 0.8909], ["O", 0.0419, 0.5202, 0.8045], ["O", 0.3295, 0.6689, 0.6557], ["O", 0.2457, 0.3807, 0.9565], ["O", 0.6576, 0.3315, 0.962], ["O", 0.1717, 0.7954, 0.9592], ["Ga", 0.0716, 0.9449, 0.8389], ["Ga", 0.1362, 0.4553, 0.7413], ["O", 0.526, 0.2474, 0.7561], ["O", 0.3435, 0.2873, 0.9139], ["Al", 0.4516, 0.4647, 0.9253], ["O", 0.6822, 0.9076, 0.8058], ["O", 0.9216, 0.16, 0.6976], ["Al", 0.8834, 0.444, 0.7821], ["Ga", 0.0305, 0.6317, 0.9408], ["O", 0.3773, 0.8656, 0.8626], ["O", 0.2463, 0.3934, 0.8074], ["Ga", 0.479, 0.6266, 0.7393], ["Al", 0.6202, 0.1656, 0.9482], ["O", 0.6316, 0.9816, 0.6935], ["O", 0.4712, 0.3484, 0.7097], ["O", 0.2949, 0.4596, 0.7255], ["O", 0.8441, 0.8683, 0.9695], ["O", 0.0246, 0.9942, 0.6551], ["O", 0.153, 0.8676, 0.8173], ["O", 0.8961, 0.0966, 0.8496], ["O", 0.9961, 0.0972, 0.7935], ["O", 0.7817, 0.1708, 0.9582], ["Al", 0.6319, 0.1425, 0.6755], ["Ga", 0.034, 0.07, 0.7506], ["O", 0.4755, 0.0991, 0.6995], ["O", 0.7837, 0.2934, 0.7017], ["Ga", 0.4795, 0.7957, 0.6818], ["O", 0.0676, 0.8627, 0.8745], ["O", 0.2906, 0.7585, 0.8022], ["O", 0.8031, 0.9976, 0.9154], ["O", 0.7936, 0.1796, 0.6521], ["Al", 0.1721, 0.2167, 0.802], ["Ga", 0.8407, 0.1923, 0.8717], ["Al", 0.6897, 0.4933, 0.9455], ["O", 0.6697, 0.828, 0.6553], ["O", 0.0174, 0.491, 0.6538], ["O", 0.9531, 0.341, 0.7573], ["O", 0.452, 0.3316, 0.8113], ["Ga", 0.157, 0.6452, 0.6777], ["Ga", 0.3591, 0.6864, 0.8815], ["O", 0.1797, 0.9466, 0.6988], ["O", 0.1121, 0.2923, 0.6552], ["Ga", 0.3891, 0.1981, 0.8418], ["Ga", 0.8905, 0.4918, 0.7128], ["Al", 0.3557, 0.8484, 0.9425], ["Al", 0.2278, 0.5532, 0.811], ["Al", 0.1988, 0.1935, 0.9409], ["O", 0.3056, 0.9241, 0.9144], ["O", 0.5713, 0.7726, 0.8657], ["O", 0.8075, 0.7499, 0.9087], ["Al", 0.5811, 0.7488, 0.8274], ["O", 0.8498, 0.0322, 0.7453], ["O", 0.4726, 0.9945, 0.6533], ["O", 0.3535, 0.6997, 0.9611], ["O", 0.022, 0.1481, 0.9566], ["O", 0.2032, 0.5623, 0.8558], ["Al", 0.3275, 0.9481, 0.6801], ["O", 0.188, 0.617, 0.9109], ["O", 0.5495, 0.5185, 0.9598], ["O", 0.3493, 0.1026, 0.878], ["O", 0.948, 0.5778, 0.9037], ["O", 0.4902, 0.0015, 0.9626], ["O", 0.0938, 0.0252, 0.9201], ["Al", 0.8589, 0.0036, 0.8179], ["Al", 0.3113, 0.7619, 0.7628], ["Ga", 0.6665, 0.9148, 0.7628], ["O", 0.5431, 0.4974, 0.6558], ["O", 0.2913, 0.1408, 0.9629], ["O", 0.3171, 0.7961, 0.6988], ["Ga", 0.6156, 0.4341, 0.7391], ["O", 0.7336, 0.3478, 0.8072], ["O", 0.0513, 0.4954, 0.9602], ["Ga", 0.2422, 0.5347, 0.9398], ["O", 0.418, 0.6295, 0.8146], ["O", 0.5662, 0.3138, 0.8619], ["O", 0.8379, 0.6918, 0.6546], ["O", 0.8586, 0.6163, 0.9585], ["Ga", 0.3137, 0.3063, 0.7333], ["O", 0.0631, 0.4779, 0.706], ["O", 0.4774, 0.7911, 0.7515], ["O", 0.8485, 0.8502, 0.6972], ["O", 0.7972, 0.4553, 0.7488], ["O", 0.3868, 0.5649, 0.9102], ["O", 0.5385, 0.6829, 0.7006], ["O", 0.1973, 0.1321, 0.8333], ["Ga", 0.8294, 0.1884, 0.7326], ["Ga", 0.8992, 0.9074, 0.9302], ["Ga", 0.8223, 0.766, 0.7339], ["O", 0.6526, 0.0593, 0.8774], ["Ga", 0.0473, 0.4903, 0.883], ["O", 0.1517, 0.1677, 0.7143], ["Al", 0.6472, 0.9074, 0.8928], ["O", 0.4904, 0.4815, 0.7617], ["O", 0.3226, 0.2023, 0.6564], ["O", 0.727, 0.5892, 0.7136], ["Ga", 0.4986, 0.0817, 0.7385], ["Ga", 0.1453, 0.1613, 0.6745], ["O", 0.2502, 0.5759, 0.7687], ["O", 0.8241, 0.5979, 0.8507], ["Ga", 0.8988, 0.6953, 0.8849], ["O", 0.3357, 0.9396, 0.7536], ["Al", 0.4481, 0.489, 0.8017], ["Al", 0.4895, 0.3284, 0.6719], ["Ga", 0.0811, 0.7039, 0.7956], ["Ga", 0.9619, 0.3154, 0.6736], ["Ga", 0.0057, 0.8237, 0.6752], ["Al", 0.1984, 0.9785, 0.8994], ["O", 0.0032, 0.8851, 0.7489], ["O", 0.964, 0.2886, 0.904], ["O", 0.6299, 0.6217, 0.8162], ["O", 0.8884, 0.6286, 0.7922], ["Ga", 0.5492, 0.2475, 0.7949], ["Ga", 0.6768, 0.6655, 0.6775], ["Ga", 0.1547, 0.8667, 0.7351], ["Ga", 0.7445, 0.4045, 0.847], ["O", 0.1229, 0.7082, 0.7551]]}, "definitions": "The barrier for holes is the channel's valence edge less the insulator's, and that for electrons is the insulator's conduction edge less the channel's. By our own rule, the glass's valence edge passes over one filled level for every 20 anions, which in oxides usually puts it 0.2 to 0.7 eV under the highest, and with nitrogen can put it further. Its conduction edge passes over up to as many empty levels that are spread over fewer than ten atoms.", "run_times": ["r²SCAN and HSE06 on the channel's crystal (4 atoms): 11 s on 16 vCPUs (Intel Xeon).", "melt, quench and vibrations of the glass with PET-MAD, 6 runs (125 atoms): 1,431 to 3,516 s each on 4 vCPUs (AMD EPYC, Intel Xeon).", "r²SCAN relaxation of the glass in the DFT code, 6 runs (125 atoms): 185 to 654 s each on 16 vCPUs (AMD EPYC, Intel Xeon).", "levels of the glass in the DFT code, once with HSE06 and twice with dielectric-dependent PBE0, 6 runs (125 atoms): 289 to 630 s each on 16 vCPUs (AMD EPYC, Intel Xeon).", "melt and quench of the insulator on the channel with PET-MAD, 10 runs (307 atoms): 743 to 2,523 s each on 16 vCPUs (AMD EPYC, Intel Xeon).", "r²SCAN relaxation of the stack in the DFT code, 10 runs (397 atoms): 287 to 835 s each on 16 vCPUs (AMD EPYC, Intel Xeon)."]}